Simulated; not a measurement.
{"formula": "EuSn", "space_group": "Cmcm", "property": "surface energy and work function", "of": {"face": "(0 1 0)", "termination": "Eu, with Sn at 0.64 Å beneath it as cut"}, "method": {"name": "r²SCAN on a slab", "program": "dft", "known_error": "In our r²SCAN tests on four faces of Fe and Ni, work functions were 0.25 to 1.0 eV too low, and Fe's mean surface energy matched measurement; other magnets' are untested."}, "notes": ["The slab was started in the crystal's magnetic order, and no other was tried at the face.", "The surface stress is rough: in our test on one face of a metal, it went from 0.8 to 1.9 N/m with the mesh and the thickness.", "The moments are sizes, for each element's outermost atoms, however deep those lie. Each is within a sphere whose radius is about 0.4 of its atom's shortest bond, so a change in that bond at the face changes the value by that alone.", "The cut breaks 9.2 Eu–Sn (3.35 Å) bonds per nm², for the two new faces together.", "The slab is bare and stoichiometric. A learned potential (PET-OMat) chose its cut and starting positions, from which r²SCAN relaxed it. A reconstruction may have been missed, and no other thickness was tried.", "The values leave out spin–orbit coupling.", "The remaining notes are on the crystal's structure and ground state.", "r²SCAN puts Eu's filled 4f levels too high, which narrows the gap of a compound of divalent Eu or closes it, and its volume can be 5% too small.", "r²SCAN can choose the wrong magnetic order in a metal."], "caution": "The crystal's structure or ground state is in some doubt; see the notes after the results.", "values": {"surface_energy_J_per_m2": 0.47, "work_function_eV": 2.39, "tensile_surface_stress_averaged_over_directions_N_per_m": 0.3, "outer_atoms_move_out_from_slab_middle_A": {"Eu": -0.1}, "moment_within_spheres_of_topmost_atoms_μB": {"Eu": 6.94}, "their_moment_within_spheres_in_the_crystal_μB": {"Eu": 6.9}}, "structure": {"cell": {"a": 4.908, "b": 11.827, "c": 4.443}, "sites": [["Eu", "4c", 0, 0.1352, 0.25], ["Sn", "4c", 0, 0.4185, 0.25]], "relaxed_in": "r²SCAN", "starting_structure": "a calculated one from the Materials Project", "slab": {"atoms": 12, "thickness_A": 17.7, "surface_cell": {"a": 4.44, "b": 4.91, "gamma": 90.0}}}, "ground_state": {"method": "r²SCAN", "program": "dft", "energy_above_hull_meV_per_atom": 0, "magnetic_order": "ferromagnetic"}, "notes_on_the_results": {"notes": ["The remaining notes are on the crystal's structure and ground state.", "Spin–orbit coupling takes the ground state's density of states at the Fermi level from 0.68 to 1.29 per eV per atom. So large a change may come from a sharp peak, and is then unreliable."]}, "run_times": {"this_property": ["The learned potential PET-OMat, first guess at the structure, which DFT may not use (4 atoms): 8 s on 4 vCPUs (AMD EPYC).", "The learned potential PET-OMat, screening and relaxations of candidate slabs, 3 runs (at most 96 atoms): from 23 s (1 face) to 73 s (13 faces) on 16 vCPUs, summing to 2.0 min.", "r²SCAN relaxation in a fixed cell, 4 runs (spin-polarised, cell with vacuum): from 62 s (12 atoms, 72 k-points, 4 steps) to 3.8 min (24 atoms, 24 k-points, 5 steps) on 16 vCPUs, summing to 7.2 min.", "r²SCAN single point, 8 runs (spin-polarised): from 21 s (4 atoms, 1,716 k-points) to 4.9 min (24 atoms, 54 k-points, cell with vacuum) on 16 vCPUs, summing to 11 min.", "Together these used 5.3 vCPU-hours.", "These runs were for 4 cuts of its faces together."]}}